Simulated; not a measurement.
{"formula": "C5H9BCl3CuNO3", "space_group": "Cc", "property": "magnetic ground state among collinear orders", "method": {"name": "r²SCAN+rVV10", "program": "dft", "known_error": "On insulators without a U in our tests, it told rightly whether a magnet has a net moment or is an antiferromagnet in 124 of 135, missed measured ordered moments by 0.4 μB on average, and gave an order to 9 of 22 that really have none. Its competing phases and elements may have used any of our builds. Put on one zero, their energies agreed within 0.13 meV per atom in nine of ten, but about one magnetic run in fifty ended in another state."}, "notes": ["The moments are spins alone, and a site's is that within a sphere whose radius is about 0.4 of its atom's shortest bond.", "A label such as Cl1 counts that element's sites, in the structure's order.", "r²SCAN binds monovalent Cu in oxides too weakly against divalent Cu and the metal, by about 0.1 eV for each Cu atom in our test against measurement. So it makes Cu₂O unstable against CuO and Cu, though the real one is stable. r²SCAN binds monovalent Cu in halides too weakly against divalent Cu and the metal, by 0.3 to 0.5 eV for each Cu atom in our tests against measurement. So it makes the real CuCl, CuBr and CuI unstable, and halides with less Cu too stable.", "Without a U, the gap in r²SCAN+rVV10 of a compound with moments on an open d shell can be several times too narrow."], "caution": "Some of these results are doubtful; see the notes after them.", "values": {"magnetic_order": "antiferromagnetic", "kind_of_order_is_decided_in_this_method": true, "net_moment_μB_per_formula_unit": 0.0, "site_moments_μB": {"Cu": [0.62, -0.62], "Cl1": [0.07, -0.07], "Cl2": [0.07, -0.07], "Cl3": [0.08, -0.08]}, "list_of_orders": [{"order": "the ground state's order (spins opposed in none of the Cu–Cu pairs at 3.73 Å, all at 7.11 Å and half at 9.96 Å)", "energy_meV_per_magnetic_atom": -1.4}, {"order": "spins opposed in none of the Cu–Cu pairs at 3.73 Å, all at 7.11 Å and none at 9.96 Å", "energy_meV_per_magnetic_atom": -1.4}, {"order": "spins opposed in none of the Cu–Cu pairs at 3.73 Å, all at 7.11 Å and all at 9.96 Å", "energy_meV_per_magnetic_atom": -1.4}, {"order": "spins opposed in all of the Cu–Cu pairs at 3.73 Å, half at 7.11 Å and none at 9.96 Å", "energy_meV_per_magnetic_atom": -1.0}, {"order": "parallel spins", "energy_meV_per_magnetic_atom": 0}]}, "structure": {"cell": {"a": 13.728, "b": 3.734, "c": 19.885, "beta": 97.37}, "sites": [["N", "4a", -0.0014, 0.0686, 0.0009], ["H", "4a", 0.0275, 0.4242, 0.2314], ["H", "4a", 0.04, 0.1109, 0.0471], ["H", "4a", 0.116, 0.1784, 0.4662], ["H", "4a", 0.1584, 0.3911, 0.8141], ["H", "4a", 0.2739, 0.2725, 0.4227], ["H", "4a", 0.3491, 0.4488, 0.8284], ["H", "4a", 0.3782, 0.1962, 0.536], ["H", "4a", 0.3959, 0.355, 0.7092], ["H", "4a", 0.3945, 0.3642, 0.1504], ["Cu", "4a", 0.2162, 0.4235, 0.6508], ["B", "4a", 0.0409, 0.3326, 0.3314], ["C", "4a", 0.0407, 0.0948, 0.4521], ["C", "4a", 0.3494, 0.3617, 0.4302], ["C", "4a", 0.3921, 0.4801, 0.8778], ["C", "4a", 0.405, 0.319, 0.4925], ["C", "4a", 0.4891, 0.3548, 0.8883], ["O", "4a", 0.1287, 0.4918, 0.3507], ["O", "4a", 0.3614, 0.4257, 0.665], ["O", "4a", 0.4924, 0.1746, 0.7673], ["Cl", "4a", 0.0498, 0.4215, 0.6322], ["Cl", "4a", 0.2216, 0.0547, 0.7425], ["Cl", "4a", 0.2281, 0.1977, 0.0626]], "relaxed_in": "r²SCAN+rVV10", "starting_structure": "a measured one from the Crystallography Open Database"}, "ground_state": {"method": "r²SCAN+rVV10", "program": "dft", "energy_above_hull_meV_per_atom": 155}, "notes_on_the_results": {"notes": ["By their coarse meshes of k-points, the list's energies can be several meV off.", "Spins are parallel out to 3.73 Å, and opposed in all of the Cu–Cu pairs at 7.11 Å and in none at 7.47 Å.", "This is the lowest state found from eight collinear starts. The list's distances and energies, per Cu, are from rougher runs with fewer k-points, on the structure relaxed from parallel spins. With the full k-points, and relaxed only where that promised a gain, this state lies 1.5 meV per Cu below parallel spins. Relaxing this order promised next to no gain, so its structure is the one to which the parallel start relaxed. The list leaves out further states, from 0.0 up."]}}